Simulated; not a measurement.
{"material": "amorphous Si₆₂N₃₈ at 2.305 g/cm³", "nominal_atomic_percent": {"N": 38.0, "Si": 62.0}, "how_its_cells_were_made": "Learned potentials (NEPs) cooled 6 melts of about 100 atoms (starting temperature 3100 to 3500 K) at 5.7 to 22 K/ps, at the stated density. Of several coolings of each, the amorphous one of lowest energy was annealed by the learned potential PET-MAD. The amorphous ones were 6 from NEP89. VASP, in r²SCAN+rVV10 without spin, then relaxed each glass's atoms at 0 K. Springs hindered gas molecules from forming while it was hot. The density is an input. So fast a quench leaves far more dangling bonds than a real film has, and the composition may really crystallise or unmix.", "cell": "Number 5 of 6. One cell's values scatter about the glass's.", "atoms_in_the_cell": {"N": 38, "Si": 62}, "structure": {"method": "A learned potential's quench, last relaxed in r²SCAN+rVV10 by our DFT code.", "cubic_cell_side_angstrom": 11.788, "positions_angstrom": {"N": [[1.15, 2.83, 8.58], [9.89, 7.71, 9.58], [4.35, 9.31, 4.75], [7.41, 11.69, 11.06], [1.06, 5.41, 9.84], [0.57, 3.31, 11.57], [4.88, 11.15, 0.33], [4.03, 2.97, 7.85], [3.37, 0.7, 8.5], [2.58, 10.16, 9.89], [9.27, 8.88, 2.5], [4.45, 0.29, 5.94], [4.79, 8.57, 10.88], [3.01, 3.34, 10.34], [6.82, 9.88, 3.55], [3.67, 9.8, 7.41], [6.99, 9.23, 0.84], [1.02, 6.77, 5.09], [5.34, 10.75, 9.4], [8.29, 8.14, 7.28], [3.64, 7.17, 6.24], [9.1, 9.94, 5.22], [5.58, 8.08, 8.15], [0.37, 7.43, 7.75], [4.77, 11.64, 3.21], [2.92, 7.47, 8.98], [2.42, 2.42, 6.09], [4.52, 9.02, 2.03], [7.51, 9.07, 9.99], [6.98, 0.5, 4.78], [6.36, 7.32, 5.4], [5.28, 1.69, 10.34], [9.6, 10.18, 0.1], [11.61, 9.92, 9.26], [6.4, 10.02, 6.34], [4.69, 2.51, 4.42], [2.05, 5.19, 7.3], [3.19, 4.87, 4.75]], "Si": [[3.97, 11.78, 1.69], [9.24, 8.15, 5.79], [2.47, 5.98, 5.84], [10.08, 0.29, 2.99], [5.61, 2.82, 11.66], [3.72, 10.84, 8.8], [0.62, 8.79, 2.1], [5.34, 3.52, 3.1], [3.08, 8.53, 10.43], [7.94, 10.04, 11.41], [0.5, 0.71, 3.71], [11.57, 8.16, 9.3], [9.85, 1.16, 8.82], [1.41, 2.24, 0.87], [1.05, 11.0, 9.86], [10.19, 8.8, 1.03], [4.68, 7.58, 4.89], [5.85, 9.07, 9.58], [1.97, 7.73, 0.48], [2.37, 3.5, 7.47], [5.07, 9.92, 3.31], [7.87, 3.05, 0.44], [0.71, 0.04, 0.3], [4.2, 5.64, 3.48], [8.92, 5.16, 3.03], [3.95, 2.36, 1.48], [10.25, 9.79, 3.67], [3.94, 2.18, 9.37], [9.91, 7.05, 11.22], [11.46, 4.6, 0.64], [4.66, 10.34, 6.13], [5.71, 0.03, 10.72], [8.39, 1.43, 4.34], [10.17, 0.01, 0.6], [3.88, 8.07, 7.69], [5.24, 9.4, 0.59], [1.17, 2.86, 3.13], [7.69, 3.16, 2.85], [9.1, 5.08, 0.55], [0.4, 6.49, 11.11], [7.7, 7.08, 4.19], [9.68, 1.6, 6.35], [3.68, 1.46, 6.95], [3.7, 4.15, 11.76], [10.08, 11.03, 6.35], [10.11, 10.59, 8.6], [6.65, 8.33, 6.81], [5.26, 0.87, 4.51], [0.09, 0.69, 6.05], [1.35, 3.72, 10.07], [7.56, 8.81, 2.45], [2.79, 5.91, 1.63], [0.46, 1.2, 8.45], [8.76, 8.75, 8.86], [0.87, 6.59, 3.28], [8.66, 1.16, 10.99], [1.7, 10.96, 2.23], [1.6, 6.38, 8.53], [3.02, 3.13, 4.63], [11.68, 7.6, 6.11], [11.33, 4.65, 2.98], [7.35, 10.58, 5.01]]}}, "density": {"method": "It's an input.", "g_per_cm3": 2.3}, "pressure": {"method": "The static pressure at that density, in r²SCAN+rVV10 by our DFT code.", "known_error": "It was within 1.5 GPa of VASP's in 19 films. It depends on the quench, and isn't a prediction of a deposited film's stress.", "gpa": -2.6}, "thermal_conductivity": {"method": "Calculated by the harmonic theory of Allen and Feldman, in r²SCAN+rVV10 without spin, by our plane-wave PAW DFT code. That relaxed the cell's atoms again at its volume, to 0.003 eV/Å, and found its force constants by perturbation theory, at 500 eV and the k-point (¼, ¼, ¼). They were interpolated to 4×4×4 wavevectors. The long-ranged forces of the Born charges are left out in this cell, where the filled and empty levels at that k-point, which may be a defect's, lie within 0.5 eV, and the levels there are smeared by 0.05 eV. A mode's diffusivity sums its couplings to the others by the heat flux, and we gave that sum's delta function a Gaussian's standard deviation of 1.4 meV, which is four spacings of the lower half of the modes. The modes have Bose–Einstein statistics, and the structure is frozen at every temperature. Anharmonicity, the long free paths of sound waves, any electrons' heat and a film's interfaces are left out.", "known_error": "It failed its check, and can read far too low. For 17 films of silicon nitride, silicon and carbon at room temperature, it gave a median 0.7 of the measured value, and 0.4 to 1.0 for eight in ten. It told them apart no better than one constant does. Hydrogenated silicon came out at a third of the measured value, and a bulk diamond-like carbon at under a tenth. Three carbon films read 0.8 to 1.5 at room temperature, and 0.4 to 0.9 at 100 K.", "cautions": ["Some of these results are doubtful; see the notes after them."], "at_300_k_w_per_m_k": 0.769, "along_x_y_and_z_at_300_k_w_per_m_k": [0.696, 0.694, 0.918], "by_temperature_w_per_m_k": {"100 K": 0.375, "150 K": 0.54, "200 K": 0.649, "250 K": 0.721, "300 K": 0.769, "400 K": 0.829, "500 K": 0.861, "600 K": 0.881}, "notes_on_the_results": {"cautions": ["In this cell, halving or doubling the Gaussian changes the value at 100 K by 12%.", "It had an imaginary mode of 46.4 cm⁻¹ at Γ, and was pushed along that and relaxed again."]}}, "notes_on_the_results": {"remarks": ["The cells that count have small voids, as 4% of their volume lies over 2.5 Å from any atom."]}, "run_times": ["r²SCAN+rVV10 relaxation, perturbation theory and Allen–Feldman sums in our DFT code (100 atoms): 1,150 s on 16 vCPUs (AMD EPYC)."]}